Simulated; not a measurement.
{"formula": "SrLaMnO4", "space_group": "Cmcm", "property": "band gap", "method": {"name": "HSE06, without phonons or spin–orbit coupling", "program": "dft", "known_error": "In our tests HSE06 and r²SCAN disagreed on which magnets are half-metals, as on Co₂MnSi and Co₂FeSi, and we have no test of one spin's gap against measurement."}, "notes": ["HSE06 exaggerates a metal's splitting of the spins, and can make a half-metal of one that really has no such gap, or no moments.", "The calculation keeps the crystal's symmetry, so it could miss a gap that needs orbitals or charges to order, or atoms to pair.", "The remaining notes are on the crystal's structure and ground state.", "r²SCAN+U can choose the wrong magnetic order, or give one to a crystal that really has none."], "caution": "The crystal's structure or ground state is in some doubt; see the notes after the results.", "values": {"band_gap_eV": 0.0, "gap_of_one_spin_eV": 4.13, "sizes_of_the_largest_moments_within_atomic_spheres_μB": {"Mn": 3.29}}, "measured": ["Measured on SrLaMnO4 (K2NiF4 type, I4/mmm): ordered moment 3.3 μB (for Mn, neutron diffraction).", "Measured on LaSrMnO4 (alloy, I4/mmm): ordered moment 3.21 μB (for Mn, 20 K, single-crystal neutron diffraction)."], "structure": {"cell": {"a": 5.419, "b": 12.848, "c": 5.433}, "sites": [["Sr", "4c", 0, 0.1055, 0.25], ["La", "4c", 0, 0.3909, 0.25], ["Mn", "4c", 0, 0.7534, 0.25], ["O", "4c", 0, 0.5732, 0.25], ["O", "4c", 0, 0.9154, 0.25], ["O", "8d", 0.25, 0.25, 0]], "relaxed_in": "r²SCAN+U (U = 1.7 eV on Mn)", "starting_structure": "a calculated one from the Alexandria database"}, "ground_state": {"method": "r²SCAN+U", "program": "dft", "energy_above_hull_meV_per_atom": 9, "band_gap_eV": 0.0, "magnetic_order": "ferromagnetic", "kind_of_order_is_decided_in_this_method": false}, "notes_on_the_results": {"notes": ["The valence and conduction bands overlap, by at least 0.03 eV.", "It is a half-metal in HSE06: the minority spin has a gap of 4.13 eV, with the Fermi level about 1.7 eV above the gap's lower edge.", "In r²SCAN+U it is a half-metal too.", "The remaining notes are on the crystal's structure and ground state.", "The crystal lies 9 meV per atom above another structure of this formula, one from our own calculations in space group Cmmm.", "The magnetic order is undecided, since the lowest states are too close to rank with confidence.", "The crystal comes out as a metal with its U, which suits insulators: a U favours moments, and an order of charges or orbitals that would open a gap can be missed."]}, "run_times": {"this_property": ["HSE06 single point with band energies, 2 runs (14 atoms, 90 k-points, bands at 16 k-points, spin-polarised): 67 to 70 s each on 16 vCPUs (AMD EPYC).", "PBEsol+U single point, 2 runs (14 atoms, 3×3×3 k-mesh, spin-polarised): 12 s each on 4 vCPUs (AMD EPYC).", "PBEsol+U search for the lowest filling of the orbitals (14 atoms, 3×3×3 k-mesh, spin-polarised, light settings): 42 s on 4 vCPUs (AMD EPYC).", "Together these used 41 vCPU-minutes."]}}